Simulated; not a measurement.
{"formula": "GdIn3", "space_group": "Pm-3m", "property": "surface energy and work function", "of": {"face": "(1 1 0)", "termination": "half a plane of In, with GdIn at 1.64 Å beneath it as cut"}, "method": {"name": "r²SCAN on a slab", "program": "dft", "known_error": "In our r²SCAN tests on four faces of Fe and Ni, work functions were 0.25 to 1.0 eV too low, and Fe's mean surface energy matched measurement; other magnets' are untested."}, "notes": ["The slab was started in the crystal's magnetic order, and no other was tried at the face.", "The surface stress is rough: in our test on one face of a metal, it went from 0.8 to 1.9 N/m with the mesh and the thickness.", "The moments are sizes, for each element's outermost atoms, however deep those lie. Each is within a sphere whose radius is about 0.4 of its atom's shortest bond, so a change in that bond at the face changes the value by that alone.", "The cut leaves half of one plane on each side, and a face that ends in a whole plane can have very different values.", "The cut breaks 19.8 Gd–In (3.28 Å) and 19.8 In–In (3.28 Å) bonds per nm², for the two new faces together.", "The slab is bare and stoichiometric. A learned potential (PET-OMat, with Tb for Gd) chose its cut and starting positions, from which r²SCAN relaxed it. A reconstruction may have been missed, and no other thickness was tried.", "The remaining notes are on the crystal's structure and ground state.", "r²SCAN can choose the wrong magnetic order in a metal."], "structure": {"cell": {"a": 4.632}, "sites": [["Gd", "1a", 0, 0, 0], ["In", "3c", 0, 0.5, 0.5]], "relaxed_in": "r²SCAN", "starting_structure": "a calculated one from the Materials Project", "slab": {"atoms": 32, "thickness_A": 13.1, "surface_cell": {"a": 6.55, "b": 9.26, "gamma": 90.0}}}, "values": {"surface_energy_J_per_m2": 0.92, "work_function_eV": 3.94, "tensile_surface_stress_averaged_over_directions_N_per_m": 0.9, "outer_atoms_move_out_from_slab_middle_A": {"In": -0.13}, "moment_within_spheres_of_topmost_atoms_μB": {"Gd": 7.21}, "their_moment_within_spheres_in_the_crystal_μB": {"Gd": 7.22}}, "ground_state": {"method": "r²SCAN", "program": "dft", "energy_above_hull_meV_per_atom": 0, "magnetic_order": "antiferromagnetic"}, "notes_on_the_results": {"notes": ["Another cut of this face gives 0.93 J/m², as the mean of its two sides."]}, "run_times": {"this_property": ["The learned potential PET-OMat, first guess at the structure, which DFT may not use (8 atoms): 10 s on 4 vCPUs (AMD EPYC).", "The learned potential PET-OMat, screening and relaxations of candidate slabs, 3 runs (at most 96 atoms): from 23 s (1 face) to 65 s (9 faces) on 16 vCPUs (AMD EPYC), summing to 1.9 min.", "r²SCAN relaxation in a fixed cell, 4 runs (spin-polarised, cell with vacuum): from 50 s (24 atoms, 36 k-points, 4 steps) to 1.9 min (32 atoms, 24 k-points, 6 steps) on 16 vCPUs (AMD EPYC), summing to 4.6 min.", "r²SCAN single point, 8 runs (spin-polarised): from 12 s (8 atoms, 1,134 k-points) to 2.5 min (32 atoms, 54 k-points, cell with vacuum) on 16 vCPUs (AMD EPYC), summing to 6.2 min.", "Together these used 3.4 vCPU-hours.", "These runs were for 4 cuts of its faces together."]}}